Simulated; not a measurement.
{"material": "amorphous SiO₂/largely crystalline HfO₂ with an oxide layer of 75% Y and 25% Mg", "family": "dipole layers between amorphous silica and largely crystalline hafnia", "design": {"dopant": "Mg", "codopant": "Y", "share": 75}, "added_cations_1e14_per_cm2": {"Mg": 1.81, "Y": 5.44}, "method": "Learned potentials made this structure. NEP89 quenched the two films, and PET-MAD relaxed them, and then, with every mass set to 25 u, melted the middle of the stack at 5000 K, held it at 3200 K for 4.5 ps, cooled it to 1400 K in 9 ps and then to 100 K, and relaxed it. r²SCAN at 500 eV (PAW, Γ point, dipole correction) then relaxed it for up to 12 steps, towards 0.12 eV/Å. Atoms tagged 0 stayed where the potentials put them, and those tagged 2 moved as one body. The undoped stacks' and crystalline oxides' values were calculated beforehand in the DFT code, with the same PAW files. A threshold shift is the vacuum step of a blank, which is the same stack with a layer of HfO₂, less this stack's.", "check_against_measurements": "This method missed its check: for six elements, differences between mean shifts were 0.32 V off, where 0.25 was allowed and predicting no change gives 0.44. That supports a large change's direction, and not its size. The other quantities are unchecked. Measured with Y alone, in other stacks: −0.14 V for 0.1 nm of its oxide, and −0.22 V for 0.7 nm (Zheng et al., IEEE Transactions on Electron Devices, 2022).", "limits": "There is no silicon channel, gate metal or fixed charge, and the layer was put at the interface by hand. The potentials have no explicit long-range electrostatics. PET-MAD's energies favour large dipoles more than r²SCAN's do, so it probably exaggerates differences between layers. The slab's free faces can set its gap. The melt's height is fixed by an assumed volume for each oxide, which the added thickness mostly repeats.", "note": "This is one small glass. Its step scatters from glass to glass by 0.6 to 1.2 V, depending on the layer, so only the mean of many is a prediction. A state's shares are as the DFT code divides it among the atoms, and another division would give other shares.", "zero_of_the_shifts": "The blank only adds HfO₂ to HfO₂, which should shift nothing, yet its vacuum step lies 0.26 ± 0.05 V from that of the stack with no layer, for an unknown cause. So the zero of these shifts is unsure by about that much, and those from the blank were mostly more negative than the measured ones.", "threshold_shift_of_all_cells_V": {"mean": -0.417, "standard_error": 0.074, "cells": 127, "mean_from_the_stack_with_no_layer": -0.151}, "r2SCAN": {"vacuum_step_hafnia_less_silica_eV": -1.643, "slab_gap_eV": 3.798, "highest_filled_state_shares": {"O": 0.94, "Si": 0.04, "Hf": 0.0, "Y": 0.01, "Mg": 0.0}, "lowest_empty_state_shares": {"O": 0.41, "Si": 0.0, "Hf": 0.58, "Y": 0.0, "Mg": 0.0}, "threshold_shift_V": 0.909, "largest_force_left_eV_per_angstrom": 0.096, "dopants": {"Mg": {"effective_coordination_number": 3.98, "oxygen_bond_angstrom": 1.982, "share_of_its_oxygens_on_Si": 1.0, "share_of_its_oxygens_on_Hf": 0.0}, "Y": {"effective_coordination_number": 5.77, "oxygen_bond_angstrom": 2.298, "share_of_its_oxygens_on_Si": 0.35, "share_of_its_oxygens_on_Hf": 0.84}}, "Si_O_Si_bridges": 40, "oxygens_on_one_Si": 16, "O_O_bonds": 0}, "structure_from_the_learned_potentials": {"cell_angstrom": [10.5, 10.5, 29.0], "elements": "O O Si O O O O O O O Si O O O Si Si O O Si Si O O Si Si O O Si O Si Si O Si Si Si Si Si O Si Si O Si O Si O O O O O Si O O O O O O Si O O O O O O O Si O O Si O O O O O O Hf Hf Hf O O O Hf O O O O O Hf O O O Hf Hf Hf O O O Hf O O O O O Hf O O O O O O O Hf O O O O Hf O Hf O O Hf Hf O O O Hf O O O O O Hf O Hf Hf Hf Hf O Hf O O O Hf O Hf O Y O O Y O O Y Y O O Mg O Mg Y O O Y O", "tags": "1010001011010010111101101000001110001111111110101111000010000010000101112211222121112211111212222121121221212212111112122111222222211112111222211111111111111111111", "positions_angstrom": [[8.368, 8.963, 9.99], [10.096, 2.97, 6.1], [1.718, 10.053, 11.413], [10.276, 7.886, 8.224], [8.275, 9.634, 7.58], [0.673, 5.413, 7.342], [8.316, 5.019, 10.375], [6.567, 9.819, 5.435], [1.101, 6.359, 9.802], [6.731, 0.691, 10.937], [7.968, 6.648, 6.449], [4.932, 1.773, 13.389], [10.433, 0.871, 7.645], [6.603, 4.826, 8.441], [6.416, 3.319, 16.775], [10.237, 1.318, 6.09], [10.381, 1.957, 15.009], [0.155, 9.107, 17.444], [1.211, 1.432, 14.2], [1.59, 4.982, 10.5], [8.426, 7.992, 5.593], [3.552, 2.492, 11.106], [6.349, 1.742, 14.156], [3.906, 7.888, 7.999], [3.973, 7.354, 12.125], [9.047, 0.356, 5.466], [1.273, 0.52, 8.476], [5.052, 3.951, 6.62], [8.095, 9.594, 5.967], [8.754, 8.41, 8.532], [7.945, 3.203, 17.34], [4.956, 7.556, 10.911], [3.081, 2.771, 9.61], [2.573, 0.771, 5.936], [4.541, 2.48, 7.07], [5.128, 10.182, 6.1], [3.25, 10.239, 11.457], [7.347, 2.201, 11.385], [7.38, 9.606, 11.125], [8.302, 9.616, 12.426], [6.71, 4.904, 10.069], [6.063, 8.718, 11.264], [2.406, 3.98, 15.028], [2.612, 4.309, 9.435], [2.306, 5.087, 11.909], [2.347, 10.496, 7.372], [0.938, 0.496, 12.814], [4.578, 6.407, 7.85], [9.382, 3.814, 10.086], [0.278, 4.072, 10.805], [5.814, 6.134, 10.618], [6.375, 3.436, 10.847], [7.896, 7.128, 8.018], [5.435, 1.147, 6.782], [3.135, 2.264, 6.274], [9.962, 4.317, 7.062], [5.449, 2.298, 17.631], [4.354, 2.448, 8.677], [2.32, 7.533, 7.76], [6.473, 6.124, 6.092], [8.878, 5.3, 6.339], [1.109, 0.936, 5.255], [4.227, 8.178, 9.562], [0.96, 6.769, 8.236], [9.624, 3.639, 8.509], [4.681, 8.892, 6.986], [5.628, 5.337, 7.243], [1.829, 1.919, 9.066], [3.78, 10.468, 5.176], [1.144, 8.657, 12.001], [8.779, 2.42, 10.683], [1.043, 10.197, 9.889], [5.819, 5.671, 21.813], [7.074, 2.169, 23.394], [8.483, 2.039, 19.073], [5.286, 2.124, 19.724], [8.542, 5.673, 22.0], [5.82, 2.17, 21.812], [5.782, 0.42, 23.769], [6.923, 6.401, 16.604], [5.78, 7.426, 23.769], [3.073, 9.362, 17.722], [9.664, 0.756, 20.151], [9.471, 4.077, 20.074], [0.527, 3.922, 23.761], [9.658, 7.422, 22.287], [2.764, 6.202, 17.924], [9.46, 6.99, 20.187], [8.607, 0.658, 17.344], [3.383, 7.623, 16.75], [10.488, 0.366, 16.542], [7.076, 9.168, 23.394], [6.602, 0.406, 15.066], [3.294, 2.172, 22.009], [5.822, 9.166, 21.811], [9.656, 3.921, 22.286], [0.528, 0.421, 23.762], [9.852, 9.746, 15.039], [8.544, 9.17, 22.001], [4.491, 3.878, 20.197], [7.796, 9.001, 18.776], [4.406, 7.424, 22.299], [1.704, 4.081, 19.54], [8.223, 7.42, 23.817], [2.968, 3.922, 23.821], [8.479, 5.518, 15.728], [5.78, 3.924, 23.77], [2.078, 7.634, 15.336], [8.221, 3.922, 23.813], [1.819, 9.17, 23.394], [0.096, 2.125, 17.999], [0.526, 7.421, 23.762], [1.899, 0.574, 15.466], [1.593, 0.092, 19.755], [7.765, 5.274, 20.031], [3.142, 1.979, 18.749], [1.258, 2.056, 19.656], [0.57, 5.666, 21.805], [5.25, 7.445, 16.18], [1.82, 5.669, 23.393], [7.075, 5.672, 23.394], [1.039, 4.788, 15.277], [4.473, 0.256, 20.22], [2.131, 2.736, 13.86], [9.657, 0.422, 22.288], [3.292, 9.174, 22.008], [2.968, 0.422, 23.824], [3.292, 5.673, 22.007], [0.567, 2.169, 21.807], [8.223, 0.42, 23.816], [4.408, 0.422, 22.3], [6.955, 0.876, 19.679], [10.035, 9.11, 13.2], [2.848, 9.076, 19.708], [6.096, 9.421, 19.608], [4.408, 3.924, 22.297], [4.588, 7.986, 19.99], [7.256, 9.836, 16.674], [7.206, 6.296, 18.544], [0.569, 9.167, 21.806], [8.54, 2.171, 22.0], [1.821, 2.171, 23.393], [2.966, 7.422, 23.822], [0.682, 5.825, 19.472], [3.456, 4.904, 14.238], [9.967, 9.088, 19.469], [10.368, 5.726, 17.708], [7.031, 3.442, 19.737], [3.562, 4.264, 18.202], [5.558, 10.014, 17.704], [1.461, 7.693, 19.716], [9.838, 3.94, 16.319], [10.208, 7.289, 15.965], [8.009, 8.091, 16.179], [10.311, 7.301, 13.785], [3.547, 3.632, 12.664], [5.675, 4.734, 16.975], [4.629, 0.94, 11.655], [3.7, 0.949, 16.894], [6.426, 2.983, 15.207], [2.984, 3.172, 16.316], [2.251, 6.805, 13.268], [7.477, 2.096, 12.995]]}, "structure_after_r2SCAN": {"cell_angstrom": [10.5, 10.5, 29.0], "elements": "O O Si O O O O O O O Si O O O Si Si O O Si Si O O Si Si O O Si O Si Si O Si Si Si Si Si O Si Si O Si O Si O O O O O Si O O O O O O Si O O O O O O O Si O O Si O O O O O O Hf Hf Hf O O O Hf O O O O O Hf O O O Hf Hf Hf O O O Hf O O O O O Hf O O O O O O O Hf O O O O Hf O Hf O O Hf Hf O O O Hf O O O O O Hf O Hf Hf Hf Hf O Hf O O O Hf O Hf O Y O O Y O O Y Y O O Mg O Mg Y O O Y O", "tags": "1010001011010010111101101000001110001111111110101111000010000010000101112211222121112211111212222121121221212212111112122111222222211112111222211111111111111111111", "positions_angstrom": [[8.407, 8.978, 9.99], [10.096, 2.97, 6.1], [1.825, 10.131, 11.377], [10.276, 7.886, 8.224], [8.275, 9.634, 7.58], [0.673, 5.413, 7.342], [8.328, 5.021, 10.38], [6.567, 9.819, 5.435], [1.076, 6.378, 9.805], [6.741, 0.7, 10.866], [7.968, 6.648, 6.449], [5.009, 2.045, 13.244], [10.433, 0.871, 7.645], [6.603, 4.826, 8.441], [6.617, 3.494, 16.602], [10.237, 1.318, 6.09], [10.541, 2.126, 14.826], [0.32, 9.313, 17.258], [1.364, 1.59, 14.019], [1.601, 4.998, 10.467], [8.426, 7.992, 5.593], [3.52, 2.585, 11.057], [6.4, 1.935, 14.049], [3.906, 7.888, 7.999], [4.012, 7.404, 12.132], [9.047, 0.356, 5.466], [1.273, 0.52, 8.476], [5.052, 3.951, 6.62], [8.095, 9.594, 5.967], [8.754, 8.41, 8.532], [8.142, 3.399, 17.162], [4.977, 7.564, 10.902], [3.052, 2.807, 9.558], [2.573, 0.771, 5.936], [4.541, 2.48, 7.07], [5.128, 10.182, 6.1], [3.364, 10.303, 11.35], [7.387, 2.191, 11.309], [7.391, 9.624, 11.098], [8.3, 9.696, 12.401], [6.725, 4.908, 10.063], [6.114, 8.695, 11.234], [2.561, 4.114, 14.847], [2.578, 4.339, 9.349], [2.376, 5.149, 11.831], [2.347, 10.496, 7.372], [1.066, 0.639, 12.663], [4.578, 6.407, 7.85], [9.405, 3.826, 10.082], [0.297, 4.087, 10.809], [5.805, 6.115, 10.622], [6.394, 3.425, 10.814], [7.896, 7.128, 8.018], [5.435, 1.147, 6.782], [3.135, 2.264, 6.274], [9.962, 4.317, 7.062], [5.674, 2.426, 17.419], [4.354, 2.448, 8.677], [2.32, 7.533, 7.76], [6.473, 6.124, 6.092], [8.878, 5.3, 6.339], [1.109, 0.936, 5.255], [4.244, 8.176, 9.555], [0.96, 6.769, 8.236], [9.624, 3.639, 8.509], [4.681, 8.892, 6.986], [5.628, 5.337, 7.243], [1.81, 1.939, 9.035], [3.78, 10.468, 5.176], [1.266, 8.748, 12.009], [8.819, 2.406, 10.624], [1.084, 10.198, 9.879], [6.055, 5.85, 21.596], [7.31, 2.348, 23.177], [8.697, 2.247, 18.892], [5.5, 2.293, 19.507], [8.778, 5.852, 21.782], [6.056, 2.349, 21.595], [6.018, 0.599, 23.552], [6.978, 6.587, 16.423], [6.016, 7.605, 23.552], [3.243, 9.534, 17.51], [9.897, 0.953, 19.941], [9.698, 4.235, 19.864], [0.763, 4.101, 23.544], [9.894, 7.6, 22.07], [2.804, 6.31, 17.797], [9.693, 7.161, 19.965], [8.782, 0.899, 17.135], [3.388, 7.752, 16.594], [10.657, 0.577, 16.364], [7.312, 9.347, 23.177], [6.479, 0.626, 15.026], [3.53, 2.351, 21.792], [6.058, 9.345, 21.594], [9.893, 4.1, 22.069], [0.764, 0.6, 23.544], [9.917, 9.933, 14.899], [8.78, 9.349, 21.784], [4.697, 4.04, 19.987], [8.036, 9.226, 18.563], [4.642, 7.603, 22.082], [1.915, 4.236, 19.349], [8.46, 7.598, 23.6], [3.205, 4.1, 23.604], [8.569, 5.711, 15.598], [6.017, 4.103, 23.552], [2.057, 7.773, 15.216], [8.457, 4.1, 23.596], [2.055, 9.349, 23.177], [0.312, 2.302, 17.789], [0.763, 7.6, 23.544], [2.063, 0.724, 15.27], [1.816, 0.27, 19.587], [8.021, 5.478, 19.794], [3.369, 2.131, 18.531], [1.474, 2.228, 19.444], [0.806, 5.844, 21.588], [5.218, 7.494, 16.012], [2.056, 5.848, 23.176], [7.312, 5.85, 23.177], [1.197, 4.953, 15.021], [4.696, 0.422, 20.017], [2.287, 2.882, 13.691], [9.893, 0.601, 22.071], [3.528, 9.353, 21.791], [3.204, 0.601, 23.606], [3.528, 5.852, 21.79], [0.803, 2.348, 21.59], [8.459, 0.599, 23.599], [4.644, 0.601, 22.083], [7.177, 1.061, 19.478], [10.083, 9.235, 13.09], [3.09, 9.28, 19.512], [6.336, 9.582, 19.425], [4.644, 4.103, 22.08], [4.803, 8.143, 19.804], [7.428, 10.063, 16.536], [7.334, 6.529, 18.363], [0.805, 9.346, 21.589], [8.776, 2.35, 21.783], [2.057, 2.35, 23.176], [3.202, 7.6, 23.605], [0.966, 6.015, 19.212], [3.638, 5.042, 14.112], [10.221, 9.278, 19.294], [10.523, 5.889, 17.509], [7.246, 3.65, 19.538], [3.755, 4.404, 18.001], [5.738, 10.142, 17.568], [1.681, 7.919, 19.508], [9.992, 4.156, 16.102], [10.226, 7.506, 15.842], [8.022, 8.286, 15.98], [10.272, 7.432, 13.674], [3.76, 3.786, 12.538], [5.831, 4.876, 16.851], [4.657, 1.092, 11.559], [3.926, 1.075, 16.659], [6.622, 3.216, 15.019], [3.114, 3.314, 16.145], [2.241, 6.864, 13.19], [7.571, 2.092, 12.909]]}, "run_times": ["melt and quench of 2 cells with the learned potential PET-MAD, 64 runs (163 atoms): 2,088 to 6,359 s each on 4 vCPUs (AMD EPYC, Intel Xeon).", "r²SCAN relaxation, 127 runs (163 atoms): 118 to 863 s each on 16 vCPUs (AMD EPYC, Intel Xeon).", "HSE06 single point, 4 runs (163 atoms): 732 to 803 s each on 16 vCPUs (AMD EPYC, Intel Xeon)."]}